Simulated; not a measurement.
{"material": "amorphous Si₉₃H₇ at 2.188 g/cm³", "family": "covalent amorphous films", "design": {"base": "Si", "second": "H", "second_percent": 7, "third": null, "third_percent": 0, "fourth": null, "fourth_percent": 0, "packing": 95}, "nominal_atomic_percent": {"H": 7.0, "Si": 93.0}, "method": "One cell of this glass, which learned potentials quenched from the melt and DFT then relaxed. One cell's values scatter about the glass's. Springs hindered gas molecules from forming while it was hot, and where there is Si they also hinder any O from bonding to C or H. The density is an input. So fast a quench leaves far more dangling bonds than a real film has, and the composition may really crystallise or unmix. VASP then calculated the cells in r²SCAN+rVV10 at one k-point, without spin. A cell counts as relaxed if no force is over 0.15 eV/Å. A learned potential proposes how the ions follow a strain or a field, and directions in which it slides are pinned. That can leave one cell's modulus a fifth too high. The moduli are Voigt's averages, an upper bound. Neighbours are counted within 0.4 Å of the sum of their covalent radii but not across four-membered rings, and their means are over the atoms other than hydrogen. The mean bond length averages each kind of bond's median, and leaves out bonds to hydrogen. The formation energy is from the elements' crystals and molecules, whose runs had their own cutoff and k-meshes, with no correction. The electrons' responses are plain r²SCAN's. The spectrum is of independent electrons on a finer mesh, with the empty bands raised by HSE06's shift. The index is at 633 nm, from ε∞ in a finite field, with that spectrum's dispersion. A defect's absorption can pull a cell's index below √ε∞.", "check_against_measurements": {"summary": "Against measurements on deposited films, at their measured densities, this method's mean error, and its root-mean-square error in a change, were: Young's modulus 15% high and 31% (9 cases, and 4 with no value); index 31% high and 76% (10 cases, and 7 with no value); dielectric constant κ 4% low and 23% (13 cases, and 1 with no value). Over amorphous materials of all sorts, they were 1% high and 2% for 50 bond lengths, and 1% high and 13% for 53 coordination numbers. The index did no better than predicting no change. No formation energy or thermal conductivity was compared.", "properties": {"Young's modulus": {"bar": "missed, with an error in a change of 31%, against a bar of 22% and 143% for predicting no change", "least_change_taken_as_resolved": "37%"}, "dielectric constant κ": {"bar": "missed, with an error in a change of 23%, against a bar of 15% and 40% for predicting no change", "least_change_taken_as_resolved": "27%"}, "mean bond length": {"bar": "missed, with an error in a change of 2.7% among films, against a bar of 2% and 22% for predicting no change", "least_change_taken_as_resolved": "4%"}, "mean coordination number": {"bar": "missed, with an error in a change of 13% (15% among films), against a bar of 10% and 69% for predicting no change", "least_change_taken_as_resolved": "17%"}}, "failed": {"refractive index": "an error in a change of 76%, against a bar of 3.5% and 18% for predicting no change"}}, "atoms_in_the_cell": {"H": 8, "Si": 100}, "density_g_per_cm3": 2.188, "youngs_modulus_gpa": 107.643, "mean_coordination": 3.98, "mean_bond_length_angstrom": 2.355, "formation_energy_ev_per_atom": 0.226, "pressure_gpa": 0.068, "bulk_modulus_gpa": 67.662, "shear_modulus_gpa": 43.586, "failures": [], "structure_from_the_learned_potential": {"cubic_cell_side_angstrom": 12.882, "positions_angstrom": {"H": [[6.503, 2.272, 2.968], [8.133, 4.547, 1.645], [6.479, 2.158, 10.726], [7.367, 0.307, 1.726], [8.942, 2.597, 3.512], [6.605, 1.862, 0.122], [4.776, 2.713, 11.474], [9.58, 2.746, 0.829]], "Si": [[11.924, 9.811, 3.007], [7.49, 2.555, 9.713], [0.709, 3.725, 8.142], [7.63, 7.572, 1.535], [0.916, 0.344, 11.778], [0.539, 2.346, 6.282], [6.376, 5.721, 6.55], [9.0, 5.66, 1.157], [1.626, 0.609, 9.546], [4.649, 5.877, 10.418], [3.553, 8.421, 7.516], [9.39, 0.806, 6.195], [0.689, 2.377, 2.97], [0.477, 11.211, 6.645], [5.539, 12.237, 5.44], [10.673, 0.207, 2.382], [9.152, 4.777, 5.813], [3.101, 8.765, 5.184], [9.204, 8.181, 5.289], [9.928, 1.641, 4.094], [11.092, 7.889, 3.98], [4.173, 2.638, 7.249], [11.907, 2.763, 4.543], [7.143, 3.604, 5.856], [3.976, 1.788, 4.975], [4.31, 11.503, 7.289], [3.051, 5.149, 4.704], [10.324, 1.501, 0.47], [2.794, 0.327, 0.519], [1.2, 5.886, 8.769], [5.089, 8.924, 3.785], [2.303, 9.603, 9.118], [12.654, 7.326, 7.647], [2.045, 11.857, 2.244], [7.785, 11.863, 8.668], [12.527, 6.738, 5.4], [2.931, 9.177, 11.369], [5.673, 9.333, 7.64], [3.356, 5.996, 1.068], [9.185, 8.333, 7.611], [6.429, 2.305, 7.646], [0.113, 0.419, 7.7], [2.095, 3.015, 4.651], [1.113, 9.591, 1.827], [10.125, 10.863, 1.871], [12.711, 5.94, 1.314], [4.183, 4.967, 6.731], [3.189, 11.806, 9.306], [6.135, 8.488, 0.042], [11.381, 3.358, 8.83], [0.087, 0.066, 3.05], [6.877, 6.556, 10.092], [7.76, 6.458, 4.86], [12.701, 7.264, 12.193], [0.134, 9.534, 8.259], [2.623, 11.011, 5.778], [12.336, 2.166, 12.405], [3.788, 3.679, 10.928], [3.491, 12.479, 4.177], [9.023, 0.091, 12.024], [8.037, 9.867, 2.323], [7.181, 0.306, 6.811], [4.665, 5.099, 2.978], [11.725, 3.964, 11.071], [9.758, 4.903, 8.139], [8.965, 0.696, 9.762], [7.414, 8.734, 10.976], [0.732, 5.482, 11.044], [10.738, 1.176, 8.196], [0.805, 9.449, 12.387], [10.665, 6.939, 8.709], [10.69, 7.17, 11.068], [12.4, 11.278, 11.51], [10.804, 5.997, 2.631], [6.279, 10.052, 5.461], [11.205, 4.909, 4.67], [9.719, 9.238, 11.119], [3.436, 6.307, 8.45], [5.71, 3.087, 3.929], [8.387, 10.197, 4.623], [1.629, 7.237, 2.164], [5.705, 10.171, 1.667], [4.918, 12.026, 0.244], [0.569, 3.606, 0.982], [8.336, 4.719, 10.036], [2.287, 4.443, 12.531], [6.933, 0.42, 0.302], [6.309, 10.34, 9.694], [7.052, 7.4, 7.977], [9.991, 11.512, 5.723], [12.116, 11.413, 4.717], [9.64, 10.627, 7.905], [6.188, 6.865, 3.223], [4.21, 7.342, 12.219], [9.794, 5.161, 11.828], [4.48, 10.99, 11.066], [10.282, 11.033, 12.485], [1.744, 7.017, 4.452], [11.258, 10.36, 9.59], [2.632, 2.655, 9.078]]}}, "structure_relaxed_by_dft": {"cubic_cell_side_angstrom": 12.882, "positions_angstrom": {"H": [[6.544, 2.258, 3.017], [8.121, 4.538, 1.666], [6.509, 2.06, 10.723], [7.446, 0.255, 1.733], [8.939, 2.613, 3.482], [6.706, 1.877, 0.155], [4.79, 2.695, 11.428], [9.593, 2.74, 0.814]], "Si": [[11.927, 9.802, 3.002], [7.494, 2.533, 9.711], [0.696, 3.728, 8.117], [7.634, 7.573, 1.511], [0.956, 0.335, 11.786], [0.539, 2.35, 6.263], [6.337, 5.745, 6.554], [8.989, 5.65, 1.158], [1.634, 0.608, 9.534], [4.647, 5.875, 10.419], [3.532, 8.412, 7.498], [9.388, 0.844, 6.203], [0.672, 2.37, 2.944], [0.448, 11.201, 6.656], [5.551, 12.18, 5.425], [10.692, 0.206, 2.373], [9.142, 4.8, 5.774], [3.088, 8.768, 5.171], [9.197, 8.194, 5.294], [9.9, 1.638, 4.078], [11.086, 7.887, 3.988], [4.156, 2.654, 7.251], [11.892, 2.745, 4.53], [7.123, 3.633, 5.91], [3.952, 1.846, 4.984], [4.294, 11.498, 7.274], [3.044, 5.173, 4.683], [10.336, 1.492, 0.452], [2.833, 0.45, 0.566], [1.194, 5.881, 8.763], [5.077, 8.904, 3.774], [2.29, 9.597, 9.11], [12.641, 7.321, 7.645], [2.083, 11.871, 2.227], [7.772, 11.864, 8.651], [12.521, 6.731, 5.401], [2.941, 9.174, 11.365], [5.686, 9.29, 7.65], [3.359, 5.983, 1.079], [9.166, 8.327, 7.622], [6.402, 2.285, 7.661], [0.123, 0.424, 7.692], [2.071, 3.045, 4.613], [1.132, 9.596, 1.827], [10.12, 10.861, 1.886], [12.707, 5.948, 1.3], [4.153, 4.98, 6.716], [3.196, 11.783, 9.315], [6.121, 8.505, 0.046], [11.364, 3.384, 8.824], [0.106, 0.05, 3.042], [6.888, 6.548, 10.174], [7.74, 6.481, 4.879], [12.709, 7.27, 12.179], [0.115, 9.518, 8.274], [2.59, 10.998, 5.789], [12.353, 2.152, 12.383], [3.793, 3.67, 10.91], [3.463, 12.516, 4.229], [9.033, 0.074, 12.006], [8.03, 9.856, 2.341], [7.169, 0.313, 6.792], [4.683, 5.083, 2.97], [11.728, 3.964, 11.067], [9.74, 4.913, 8.111], [8.997, 0.689, 9.735], [7.417, 8.752, 10.996], [0.746, 5.475, 11.043], [10.761, 1.196, 8.188], [0.808, 9.465, 12.371], [10.654, 6.936, 8.72], [10.682, 7.177, 11.08], [12.405, 11.302, 11.506], [10.805, 6.001, 2.621], [6.277, 9.996, 5.473], [11.211, 4.9, 4.659], [9.719, 9.247, 11.15], [3.435, 6.31, 8.446], [5.734, 3.095, 3.954], [8.384, 10.217, 4.639], [1.63, 7.232, 2.146], [5.701, 10.191, 1.67], [4.915, 12.062, 0.26], [0.553, 3.614, 0.969], [8.343, 4.701, 10.033], [2.3, 4.423, 12.534], [6.971, 0.414, 0.317], [6.298, 10.338, 9.691], [7.047, 7.35, 8.043], [9.983, 11.537, 5.733], [12.106, 11.42, 4.711], [9.629, 10.621, 7.913], [6.202, 6.862, 3.204], [4.202, 7.338, 12.221], [9.799, 5.154, 11.835], [4.481, 10.991, 11.096], [10.304, 11.036, 12.504], [1.721, 7.027, 4.44], [11.249, 10.362, 9.6], [2.614, 2.666, 9.074]]}}, "run_times": ["melt and quenches on learned NEPs in LAMMPS, and an anneal on PET-MAD-S 1.6, 6 runs (102 to 108 atoms): 2,590 to 4,392 s each on 4 vCPUs (AMD EPYC, Intel Xeon).", "r²SCAN+rVV10 relaxation in VASP, 6 runs (102 to 108 atoms): 174 to 892 s each on 16 vCPUs (AMD EPYC, Intel Xeon).", "r²SCAN response to a field in VASP, 2 runs (102 to 107 atoms): 1,300 to 2,084 s each on 16 vCPUs (AMD EPYC).", "r²SCAN+rVV10 force constants in VASP, 2 runs (102 to 107 atoms): 439 to 593 s each on 16 vCPUs (AMD EPYC).", "r²SCAN+rVV10 elastic constants in VASP, 6 runs (102 to 108 atoms): 451 to 794 s each on 16 vCPUs (AMD EPYC).", "HSE06 levels in VASP, 4 runs (102 to 107 atoms): 79 to 110 s each on 16 vCPUs (AMD EPYC, Intel Xeon).", "r²SCAN optical spectrum in VASP, 4 runs (102 to 107 atoms): 356 to 578 s each on 16 vCPUs (AMD EPYC).", "r²SCAN response to a field in VASP, with no result, 2 runs: 47 to 57 s each on 16 vCPUs (AMD EPYC)."]}